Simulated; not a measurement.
{"formula": "Zr4CoGa12", "space_group": "Im-3m", "property": "optical response and colour of a metal", "method": {"name": "r²SCAN", "program": "dft", "known_error": "In our tests on 21 metals, its reflectance near 633 nm missed the measured one by 4 percentage points in the median, but by 19 to 28 in copper, TiN and AuAl₂, and in an earlier test by 38 in VN."}, "notes": ["The spectrum is that of independent particles, without local fields or spin–orbit coupling. The free electrons' damping isn't calculated, but taken as 0.1 eV. The transitions between bands are smeared by 0.1 eV, and their lifetimes, which would smooth peaks and dips, are left out.", "A reflectance is a flat surface's at normal incidence, and the colour is that of its mirror reflection in daylight. They and ε are means over polarisations. The film is free-standing and has that mean ε, and the sunlight is AM1.5G. The sphere is far smaller than the wavelength, and a value for a range is a mean over photon energy. The dip is the lowest clear local minimum from 390 to 750 nm, and its place is only rough.", "The lowest plasmon is taken as the first energy at which ε₁ rises through zero with an ε₂ under 2, or under 5 if that zero is sharp. The strongest peak of energy loss can lie far higher. Over 8 eV ε₁ often grazes zero, so the plasmon can be many eV wide, and another zero could have counted. Its energy hasn't been tested against measurement.", "The remaining notes are on the crystal's structure and ground state.", "r²SCAN puts the magnetic metals Cr, Fe and Co too low in energy beside many of their compounds, so one that has been made can seem unstable, most of all where that element is among its competing phases."], "structure": {"cell": {"a": 8.245}, "sites": [["Zr", "8c", 0.25, 0.25, 0.25], ["Co", "2a", 0, 0, 0], ["Ga", "12d", 0.25, 0, 0.5], ["Ga", "12e", 0.2847, 0, 0]], "relaxed_in": "r²SCAN", "starting_structure": "a calculated one from the Alexandria database"}, "values": {"unscreened_plasma_energy_of_free_electrons_eV": 4.56, "lowest_plasmon_eV": 15.23, "interband_onset_eV": null, "reflectance_percent": {"450 nm": 54, "550 nm": 53, "633 nm": 56, "650 nm": 56}, "permittivity_at_633_nm": {"ε1": -2.1, "ε2": 20}, "dip_in_reflectance": {"wavelength_nm": 400, "reflectance_percent": 50}, "interband_ε2": {"0.5 eV": 94, "0.75 eV": 46, "1 eV": 51, "1.25 eV": 42, "1.5 eV": 27, "2 eV": 19, "3 eV": 17, "5 eV": 12}, "plasmonic_quality_−ε1/ε2_at_633_nm": 0.11, "colour_CIELAB": {"L*": 78, "a*": 1, "b*": 0, "C*": 1}, "sunlight_absorbed_by_an_opaque_piece_percent": 36, "daylight_through_a_10_nm_film_percent": 23, "absorption_of_a_small_sphere_in_water_um2_per_um3": {"400 to 700 nm": 13, "700 to 1350 nm": 4.2}, "mean_interband_ε2_from_800_to_2500_nm": 48}, "ground_state": {"method": "r²SCAN", "program": "dft", "energy_above_hull_meV_per_atom": 75, "magnetic_order": "none"}, "notes_on_the_results": {"notes": ["The mean ε₁ first rises through zero at 2.15 eV, but with an ε₂ of 19 that is too damped to count as a plasmon. The lowest zero that is sharp, or has little loss, is the plasmon at 15.23 eV.", "The mean ε₂ of the transitions between bands is already over 1 at 0.3 eV, the lowest energy that is looked at, so no onset is given. A clear window, in which it stays under 1 just above the plasmon, is looked for only where the plasmon lies under 5 eV.", "The absorption of a small sphere of it in water has no strong, clear peak between 0.5 and 5 eV, but rises to 44 μm² per μm³ by 5 eV. The sphere's plasmon needs ε₁ near −3.5 and a small ε₂."]}, "run_times": {"this_property": ["r²SCAN single point with independent-particle optics (17 atoms, 6×6×6 k-mesh, 221 bands, k·p interpolation between the k-points): 2.0 min on 4 vCPUs (Intel Xeon)."]}}